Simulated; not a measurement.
{"material": "amorphous Sn₄₅Si₂₉Ga₂₆ oxide", "nominal_atomic_percent": {"Ga": 9.06, "O": 65.16, "Si": 10.1, "Sn": 15.68}, "how_its_cells_were_made": "The learned potential PET-MAD-S 1.6 cooled 6 melts of about 100 atoms (starting temperature 3500 to 4100 K) at 77 to 89 K/ps, with its pressure corrected to DFT's, to 45% of their starting temperature, and then to 300 K in a few ps. VASP, in r²SCAN+rVV10 without spin, then relaxed each glass's atoms and volume at 0 K. Springs kept the hot anions from pairing. So fast a quench leaves more disorder than a real glass has, and the composition may really crystallise or unmix.", "cell": "Number 4 of 6. One cell's values scatter about the glass's.", "atoms_in_the_cell": {"Ga": 8, "O": 64, "Si": 10, "Sn": 16}, "structure": {"method": "A learned potential's quench, last relaxed in r²SCAN+rVV10 by our DFT code.", "cubic_cell_side_angstrom": 10.817, "positions_angstrom": {"Ga": [[7.71, 1.36, 5.0], [4.2, 9.36, 2.29], [3.18, 1.2, 3.78], [8.25, 0.35, 8.07], [0.57, 8.48, 10.56], [6.45, 8.9, 4.61], [3.28, 7.21, 0.25], [0.18, 1.29, 4.96]], "O": [[0.69, 10.32, 5.33], [3.69, 3.06, 3.88], [5.63, 5.87, 7.5], [9.98, 0.62, 7.48], [6.52, 7.23, 5.42], [6.62, 0.09, 4.17], [2.51, 9.31, 3.29], [0.55, 2.57, 6.11], [2.27, 8.91, 6.93], [0.57, 10.38, 0.03], [5.33, 9.57, 6.14], [0.9, 6.39, 6.9], [4.76, 8.5, 3.85], [7.84, 9.42, 7.81], [8.25, 0.89, 9.79], [4.18, 3.0, 8.6], [4.98, 8.23, 8.59], [7.17, 1.08, 6.76], [4.94, 6.37, 10.22], [1.69, 0.27, 8.43], [1.54, 7.87, 1.3], [7.57, 6.54, 1.31], [3.4, 0.34, 5.41], [0.63, 7.69, 4.03], [0.14, 1.77, 9.91], [6.79, 4.14, 10.17], [8.16, 8.6, 3.64], [5.2, 2.41, 5.84], [7.16, 8.94, 10.4], [4.36, 3.55, 0.77], [6.97, 2.27, 1.88], [9.99, 8.39, 6.25], [10.76, 3.63, 3.61], [10.19, 1.91, 1.76], [8.52, 4.25, 2.11], [4.88, 0.39, 8.66], [8.34, 10.57, 1.59], [10.72, 9.56, 2.57], [6.01, 4.56, 2.66], [3.98, 8.94, 0.47], [10.65, 8.76, 8.79], [2.17, 5.5, 3.63], [5.59, 0.6, 0.23], [2.08, 7.6, 9.69], [4.31, 0.43, 2.57], [2.73, 1.12, 10.72], [6.11, 9.29, 1.95], [1.54, 3.5, 8.59], [9.06, 3.46, 8.06], [9.32, 0.54, 4.59], [9.75, 5.85, 5.33], [9.5, 5.3, 10.68], [9.53, 8.19, 0.14], [3.06, 3.85, 6.4], [1.35, 1.48, 3.45], [5.05, 4.98, 5.12], [1.67, 3.36, 1.56], [3.83, 7.12, 6.1], [9.29, 6.48, 7.96], [7.26, 6.67, 9.24], [10.09, 6.31, 2.25], [3.94, 6.06, 1.57], [7.59, 3.03, 4.35], [3.22, 5.45, 8.51]], "Si": [[4.26, 3.61, 5.36], [0.57, 2.66, 2.5], [5.32, 6.34, 5.96], [2.96, 3.93, 8.03], [5.68, 6.78, 8.83], [1.41, 0.7, 9.95], [10.18, 6.75, 6.59], [8.96, 5.59, 1.36], [1.16, 8.55, 2.74], [7.28, 3.52, 2.85]], "Sn": [[10.78, 2.51, 7.96], [5.15, 0.65, 6.68], [0.51, 9.9, 7.29], [9.89, 9.31, 4.39], [4.42, 2.02, 10.26], [5.39, 9.7, 9.94], [3.49, 9.07, 5.3], [8.35, 4.88, 9.16], [2.51, 7.08, 7.74], [6.41, 0.46, 2.16], [7.96, 8.56, 1.49], [5.77, 5.11, 0.77], [3.16, 4.38, 2.35], [9.59, 0.73, 0.36], [8.65, 8.19, 9.07], [0.22, 5.6, 3.86]]}}, "density": {"method": "The volume that VASP's r²SCAN+rVV10 gave after the learned potential's quench.", "known_error": "It was 4% from the measured density (root mean square) in 45 oxide glasses and dense films.", "g_per_cm3": 4.94}, "thermal_conductivity": {"method": "Calculated by the harmonic theory of Allen and Feldman, in r²SCAN+rVV10 without spin, by our plane-wave PAW DFT code. That relaxed the cell's atoms again at its volume, to 0.003 eV/Å, and found its force constants by perturbation theory, at 500 eV and Γ. They were interpolated to 4×4×4 wavevectors, with the long-ranged forces of the Born charges. A mode's diffusivity sums its couplings to the others by the heat flux, and we gave that sum's delta function a Gaussian's standard deviation of 1.3 meV, which is four spacings of the lower half of the modes. The modes have Bose–Einstein statistics, and the structure is frozen at every temperature. Anharmonicity, the long free paths of sound waves, any electrons' heat and a film's interfaces are left out.", "known_error": "It usually reads low, and it failed its check on films. For about 55 bulk oxide glasses at room temperature, it gave a median 0.8 of the measured value, and 0.65 to 1.1 for eight in ten. About a quarter of those were measured as diffusivities, which we multiplied by our own heat capacities. For 19 oxide and nitride films the median was 0.8 too, but that range was 0.5 to 1.6, and it predicted the changes between one laboratory's films no better than assuming none. In–Zn and In–Ga–Zn oxides read 0.45 to 0.75, and no oxide of Hf or Zr could be checked. Other temperatures are nearly unchecked, and the cold values can be much lower still, as Si₃N₄'s was at 100 K.", "at_300_k_w_per_m_k": 0.633, "along_x_y_and_z_at_300_k_w_per_m_k": [0.638, 0.591, 0.67], "by_temperature_w_per_m_k": {"100 K": 0.36, "150 K": 0.472, "200 K": 0.545, "250 K": 0.596, "300 K": 0.633, "400 K": 0.681, "500 K": 0.708, "600 K": 0.725}}, "dielectric_response": {"method": "Perturbation theory in r²SCAN+rVV10 by our DFT code, on a shifted 2×2×2 mesh, with the ions' part from the harmonic modes at Γ. One soft mode can dominate that part in a cell.", "known_error": "These weren't themselves checked against measurements. In 356 oxide cells both constants were a median 2% above those of a method in VASP, whose static constant erred by about 25% against measured oxides. That one was 1.6 to 1.8 times too high for five of nine films with much La or Zr, and only 0.4 to 0.6 of the four highest measured constants, those of Nb₂O₅, SrTa₂O₆, LaLuO₃ and a bismuth borate.", "electronic_dielectric_constant": 3.39, "static_dielectric_constant": 9.45, "mean_born_charges_e": {"Ga": 2.95, "O": -1.87, "Si": 3.33, "Sn": 3.92}}, "run_times": ["r²SCAN+rVV10 relaxation, perturbation theory with a field and Allen–Feldman sums in our DFT code (98 atoms): 528 s on 16 vCPUs (AMD EPYC)."]}